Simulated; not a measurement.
{"formula": "Co2SiO4", "space_group": "Pnma", "property": "sound speeds, the Debye temperature, and rough estimates of the thermal conductivity", "method": {"name": "Christoffel's equation for sound, starting from the crystal as relaxed in revPBE", "program": "dft", "in_general": "The elastic constants, from strained cells in the ground state's own method, give the speeds and the Debye temperature. Cahill's model gives the conductivity of a glass, and Slack's formula a rough one for the crystal, with no scattering calculated and the anharmonicity guessed from Poisson's ratio. In our test on 51 measured crystals, with r²SCAN's elastic constants, Slack's was typically off by a factor of 2.6, either way. The ground state's own program gives the stresses. Our own scripts fit the elastic constants to them, and apply the published formulas."}, "caution": "Some of these results are doubtful; see the notes after them.", "values": {"longitudinal_sound_speed_of_a_polycrystal_in_km/s": null, "shear_sound_speed_of_a_polycrystal_in_km/s": null, "Debye_mean_of_the_sound_speeds_in_km/s": null, "highest_sound_speed_in_any_direction_in_km/s": null, "lowest_sound_speed_in_any_direction_in_km/s": null, "acoustic_impedance_of_a_polycrystal_in_MRayl": null, "Debye_temperature_from_the_elastic_constants_in_K": null, "least_lattice_thermal_conductivity_at_300_K_by_Cahill's_model_in_W/(m_K)": null, "lattice_thermal_conductivity_at_300_K_by_Slack's_formula_in_W/(m_K)": null}, "structure": {"cell": {"a": 10.484, "b": 6.028, "c": 4.865}, "sites": [["Co", "4a", 0, 0, 0], ["Co", "4c", 0.2208, 0.25, 0.493], ["Si", "4c", 0.4047, 0.25, 0.9273], ["O", "4c", 0.0508, 0.25, 0.7154], ["O", "4c", 0.4081, 0.25, 0.265], ["O", "8d", 0.1648, 0.5315, 0.2814]], "relaxed_in": "revPBE", "starting_structure": "a measured one from the Crystallography Open Database"}, "notes_on_the_results": {"notes": ["Sound, from the elastic constants by the DFT code's revPBE: there are no speeds to give.", "Stiffness: a strain of about 1% moves atoms by up to 0.05 Å, which gains up to 9 meV per atom, so the crystal is unstable or nearly so, and there are no reliable elastic constants.", "A linear fit to the stresses all the same gives, in GPa, C₁₁ = 117, C₁₂ = 79.9, C₁₃ = 99.8, C₂₂ = 188, C₂₃ = 110, C₃₃ = 294, C₄₄ = 38.7, C₅₅ = 47.5, C₆₆ = 11.0 (atoms relaxed under strains of about 1%, x along a and y in the plane of a and b). Hill's mean of those gives a bulk modulus of 119 GPa and a shear modulus of 33.4 GPa. These numbers may be far off, and don't count as results."]}, "run_times": {"this_calculation": ["revPBE relaxation in a fixed cell for the elastic constants, 7 runs (28 atoms, 720 k-points, spin-polarised): from 9.3 min (6 steps) to 80 min (8 steps) on 16 vCPUs, summing to 4.2 h.", "revPBE relaxation in a fixed cell for the elastic constants, with its SCF unconverged, 3 runs (28 atoms, 720 k-points, spin-polarised): 18 to 27 min each on 16 vCPUs (AMD EPYC), summing to 65 min.", "revPBE single point for the elastic constants (28 atoms, 720 k-points, spin-polarised): 3.5 min on 16 vCPUs (AMD EPYC).", "Together these used 85 vCPU-hours."]}}